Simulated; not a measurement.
{"formula": "LiZnAsO4·H2O", "space_group": "Pna2_1", "property": "refractive index and optical absorption", "method": {"name": "r²SCAN by independent particles, moved to HSE06's gap, without excitons, local fields, phonons or spin–orbit coupling", "program": "dft", "known_error": "In our tests on 54 crystals with direct gaps over 1.2 eV, it missed the refractive index measured below the gap by 3% on average, while Abbe numbers were about a quarter too high, and absorption near the edge was often only half the measured."}, "notes": ["The remaining notes are on the crystal's structure and ground state.", "The gap in r²SCAN is typically 20 to 30% too narrow, by our tests."], "structure": {"cell": {"a": 11.032, "b": 8.221, "c": 5.098}, "sites": [["Li", "4a", 0.1827, 0.1737, 0], ["Zn", "4a", 0.1222, 0.3685, 0.499], ["H", "4a", 0.0167, 0.9609, 0.3431], ["H", "4a", 0.035, 0.8312, 0.5677], ["As", "4a", 0.1674, 0.5828, 0.9945], ["O", "4a", 0.0182, 0.0838, 1.0028], ["O", "4a", 0.0418, 0.6842, 0.9034], ["O", "4a", 0.1639, 0.3923, 0.867], ["O", "4a", 0.183, 0.5665, 0.3239], ["O", "4a", 0.2115, 0.1803, 0.3694]], "relaxed_in": "r²SCAN", "starting_structure": "a measured one from the Crystallography Open Database"}, "values": {"refractive_index_at_long_wavelengths": 1.61, "electronic_permittivity": 2.58, "refractive_index_at_589_nm": 1.62, "refractive_index_at_589_nm_by_polarisation": {"along a": 1.62, "along b": 1.62, "along c": 1.64}, "birefringence_at_long_wavelengths": 0.019, "birefringence_at_589_nm": 0.019, "abbe_number": 52, "onset_of_direct_absorption_at_1_per_μm_eV": 5.73, "onset_above_band_gap_eV": 0.38, "onset_of_direct_absorption_at_10_per_μm_eV": 6.17, "direct_absorption_at_589_nm_per_μm": 0, "efficiency_of_an_ideal_solar_cell_0.5_μm_thick_by_direct_absorption_percent": 0.0}, "ground_state": {"method": "r²SCAN", "program": "dft", "energy_above_hull_meV_per_atom": 15, "magnetic_order": "none"}, "notes_on_the_results": {"notes": ["Every transition is moved up by 1.35 eV, which makes the least direct gap 5.46 eV, as in HSE06. The band gap in HSE06 is 5.36 eV, and without phonons nothing is absorbed between the two.", "The transition across r²SCAN's least direct gap, at Γ, is weak: its Kane energy 2|p|²/m is 0.12 eV, as a mean over polarisations (0.00 along a, 0.00 along b and 0.37 along c). That is summed over the 2 transitions within about 0.03 eV of the lowest. The first transition at that point whose mean Kane energy is 1 eV or more lies 0.28 eV higher.", "Some polarisation reaches 1 per μm at 5.70 eV, and at 5.83 eV all of them do, a spread of 0.13 eV. By axis, it is first reached at 5.70 eV along a, 5.83 eV along b and 5.80 eV along c.", "Up to 12 eV, the mean ε₂, smoothed, has peaks of 1.9 at 9.0 eV and 2.4 at 10.7 eV.", "The onsets share the error of HSE06's gap. In our tests on crystals other than halides to which it gave 4 to 6 eV, HSE06 missed 14 measured band gaps by 0.4 eV on average, nearly always too narrow, and 28 edges of absorption by as much, either way."]}, "run_times": {"this_property": ["HSE06 single point with band energies (40 atoms, 18 k-points, bands at 6 k-points): 69 s on 16 vCPUs (AMD EPYC).", "r²SCAN single point with independent-particle optics, 2 runs (40 atoms, 40 k-points): 79 s (1 k-point for the optics, 64 empty bands) and 23 min (106 empty bands) on 4 vCPUs (AMD EPYC).", "Together these used 1.9 vCPU-hours."]}}